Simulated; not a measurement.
{"formula": "Ca2Si", "space_group": "Fm-3m", "property": "dielectric response", "method": {"name": "r²SCAN perturbation theory, at 0 K", "program": "dft", "known_error": "In our tests against measurements, in r²SCAN, electronic permittivities of main-group and closed-shell compounds were typically 4% too high (65 crystals), and static ones under 20 were 4% off (85, mostly measured at room temperature)."}, "notes": ["In our tests on crystals that have gaps under 1.5 eV and no Pb or Bi, the electronic permittivity was up to 40% off.", "The indices and the reflectance, at normal incidence, hold well below the gap and above the vibrations, and the polarisability is by Clausius and Mossotti's relation.", "The listed frequencies are harmonic, at Γ and transverse, with each degenerate set given once. Stability away from Γ wasn't calculated."], "caution": "Some of these results are doubtful; see the notes after them.", "structure": {"cell": {"a": 7.16}, "sites": [["Ca", "8c", 0.25, 0.25, 0.25], ["Si", "4a", 0, 0, 0]], "relaxed_in": "r²SCAN", "starting_structure": "a calculated one from the Materials Project"}, "values": {"static_permittivity": 16.1, "electronic_permittivity": 9.69, "ionic_permittivity": 6.39, "refractive_index": 3.11, "principal_refractive_indices": [3.114, 3.114, 3.114], "birefringence": 0.0, "reflectance_below_the_gap": 0.264, "electronic_polarisability_Å3_per_formula_unit": 16.3, "static_permittivity_tensor": [[16.1, 0, 0], [0, 16.1, 0], [0, 0, 16.1]], "electronic_permittivity_tensor": [[9.69, 0, 0], [0, 9.69, 0], [0, 0, 9.69]], "born_charges_e": [{"site": "Ca", "mean": 1.78}, {"site": "Si", "mean": -3.57}], "infrared_active_frequencies_cm-1": [227], "permittivity_that_each_adds": [6.39], "other_optical_frequencies_cm-1": [194], "highest_polar_longitudinal_frequency_cm-1": 292}, "measured": ["Measured on Ca2Si (Pnma): refractive index 3.53 (film, transmission and reflection spectra)."], "ground_state": {"method": "r²SCAN", "program": "dft", "energy_above_hull_meV_per_atom": 0, "magnetic_order": "none"}, "notes_on_the_results": {"notes": ["The k-mesh may be coarse for the vibrations. It wasn't refined further, since a small error in their forces would change the static permittivity by under 4%.", "The least direct gap is only 0.78 eV in r²SCAN, whose gaps are usually too narrow, so the electronic permittivity and the figures that grow with it may be too large. In our tests r²SCAN's ε∞ was 7% above measurement in GaAs, but 29% in Cu₂O, whose band edge has d states.", "The ions' part of the static permittivity comes from the vibration at 227 cm⁻¹, whose kinetic energy is 74% Si and 26% Ca.", "The lowest optical vibration's kinetic energy is 100% Ca, and the highest one's 74% Si and 26% Ca.", "The structure's symmetry forbids piezoelectricity.", "The remaining notes are on the crystal's structure and ground state.", "At its size, the gap in r²SCAN is typically 20 to 40% too narrow, by our tests, and can be under half the real one."]}, "run_times": {"this_property": ["r²SCAN DFPT Γ-point phonons, permittivity and Born charges with their ground state (3 atoms, 432 k-points, further k-points of its own for the field's response): 29 s on 4 vCPUs (Intel Xeon)."]}}